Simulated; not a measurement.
{"formula": "ScMgTi", "space_group": "P4/nmm", "property": "Bader charges", "method": {"name": "r²SCAN, with Bader's analysis of the density", "program": "our DFT code", "known_error": "In our tests on over 100 crystals, our DFT code's and VASP's mean charges of an element differed by 0.01 e in the median, and by about 0.3 e at most, in perchlorates, where our DFT code's match a calculation with all the electrons."}, "notes": ["A Bader charge is not an oxidation state: in a salt it's usually smaller, and in an alloy it also counts how the atoms share the space.", "Our own script averages the atoms' charges, and gives any maximum of the density on a bond between two like atoms of a non-metal or metalloid to those atoms.", "Electrons between the atoms, as in an electride, count as an atom's unless the density has a maximum there.", "The remaining notes are on the crystal's structure and ground state.", "r²SCAN can give a metal moments that are too large, or that the real one lacks, and can choose the wrong order."], "caution": "The crystal's structure or ground state is in some doubt; see the notes after the results.", "values": {"mean_charges_e": {"Sc": 0.95, "Mg": -0.28, "Ti": -0.67}, "mean_basin_volumes_Å3": {"Sc": 16.1, "Mg": 24.2, "Ti": 24.1}}, "structure": {"origin_choice": 2, "cell": {"a": 3.158, "c": 12.915}, "sites": [["Sc", "2c", 0.25, 0.25, 0.2324], ["Mg", "2c", 0.25, 0.25, 0.5847], ["Ti", "2c", 0.25, 0.25, 0.9275]], "relaxed_in": "r²SCAN", "starting_structure": "a calculated one from the Alexandria database"}, "ground_state": {"method": "r²SCAN", "program": "our DFT code", "energy_above_hull_meV_per_atom": 54, "magnetic_order": "antiferromagnetic"}, "notes_on_the_results": {"notes": ["The remaining notes are on the crystal's structure and ground state.", "In its magnetic order, a distortion strains the crystal by up to 0.8%, which is averaged out in the structure that is given."]}, "run_times": {"this_property": ["Our DFT code, r²SCAN single point with Bader charges (12 atoms, 384 k-points, spin-polarised): 40 s on 16 vCPUs (AMD EPYC)."]}}